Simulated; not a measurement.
{"formula": "LiZnP", "space_group": "F-43m", "property": "relaxed structure and ground state", "method": {"name": "r²SCAN", "program": "dft", "in_general": "The crystal is relaxed with density functional theory in a plane-wave PAW code, using r²SCAN, a meta-GGA functional, with spin. DFT starts from a learned potential's guess (PET-MAD or PET-OMat) where that lies near the starting structure, and from the starting structure too where the guess goes far. A few collinear magnetic orders are tried wherever a moment survives, and the relaxation keeps the starting symmetry unless such an order lowers it. All this is at 0 K, for perfectly ordered crystals, without zero-point energy, spin–orbit coupling, a Hubbard U or long-range dispersion forces."}, "structure": {"cell": {"a": 5.705}, "sites": [["Li", "4a", 0, 0, 0], ["Zn", "4b", 0.5, 0.5, 0.5], ["P", "4c", 0.25, 0.25, 0.25]], "relaxed_in": "r²SCAN", "starting_structure": "a measured one from the Crystallography Open Database", "before_relaxation": {"space_group": "F-43m", "cell": {"a": 5.779}, "sites": [["Li", "4a", 0, 0, 0], ["Zn", "4b", 0.5, 0.5, 0.5], ["P", "4c", 0.25, 0.25, 0.25]]}}, "values": {"volume_Å3_per_atom": 15.48, "density_g_per_cm3": 3.69, "formation_energy_eV_per_atom": -0.656, "cohesive_energy_eV_per_atom": 2.8, "band_gap_eV": 1.58, "least_direct_gap_eV": 2.17, "magnetic_order": "none"}, "measured": ["Measured at an unlisted temperature: a = 5.779 Å (Monatshefte für Chemie 80, 734, 1949; COD 1538772). The relaxed volume is 3.8% smaller."], "notes_on_the_results": {"notes": ["Relaxed LiZnP: space group F-43m, 3 atoms in the primitive cell, 15.48 Å³ per atom, 3.69 g/cm³", "Neighbours: Li has 4 P at 2.47 Å and 6 Zn at 2.85 Å [LiP₄ tetrahedron]. Zn has 4 P at 2.47 Å and 6 Li at 2.85 Å [ZnP₄ tetrahedron]. P has 4 Zn at 2.47 Å and 4 Li at 2.47 Å [PZn₄Li₄ cube].", "Formation energy: −0.656 eV per atom, from bcc Li (space group Im-3m), hcp Zn (space group P6_3/mmc) and black P (space group Cmce; measured enthalpies usually start from red P or else from white P, which lies higher).", "Magnetism: no moments survive from a start with parallel spins.", "Band gap (r²SCAN): 1.58 eV, indirect, from Γ to X. The least direct gap is 2.17 eV, at Γ."]}, "run_times": {"this_calculation": ["r²SCAN single point, 2 runs (3 atoms): 3 s (9×9×9 k-mesh) and 4 s (6×6×6 k-mesh, spin-polarised) on 4 vCPUs (AMD EPYC).", "r²SCAN relaxation (3 atoms, 6×6×6 k-mesh, 4 steps): 3 s on 4 vCPUs (AMD EPYC).", "r²SCAN single point with band energies, 2 runs (3 atoms, 6×6×6 k-mesh): 3 s (bands at 5 k-points) and 4 s (bands at 52 k-points) on 4 vCPUs (AMD EPYC).", "Together these used 68 vCPU-seconds."]}}